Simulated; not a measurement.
{"formula": "LiAgIn2Se4", "space_group": "I-4", "property": "band gap", "method": {"name": "HSE06, without phonons or spin–orbit coupling, but for the values that name the coupling", "program": "dft", "known_error": "In our tests on 80 compounds of Cu or Ag, HSE06 missed the measured gap by 0.35 eV on average, and was usually too narrow."}, "values": {"band_gap_eV": 1.81, "gap_type": "direct", "valence_top_at": "Γ", "conduction_bottom_at": "Γ", "least_direct_gap_eV": 1.81, "band_gap_with_spin_orbit_eV": 1.73}, "structure": {"cell": {"a": 6.04, "c": 11.713}, "sites": [["Li", "2a", 0, 0, 0], ["Ag", "2c", 0, 0.5, 0.25], ["In", "2b", 0, 0, 0.5], ["In", "2d", 0, 0.5, 0.75], ["Se", "8g", 0.2421, 0.2489, 0.8789]], "relaxed_in": "r²SCAN+rVV10", "starting_structure": "a calculated one, made by putting other elements into a structure from the Materials Project or the Crystallography Open Database and relaxing it with the learned potential PET-OMat"}, "ground_state": {"method": "r²SCAN+rVV10", "program": "dft", "energy_above_hull_meV_per_atom": 0, "band_gap_eV": 1.27, "magnetic_order": "none"}, "notes_on_the_results": {"notes": ["The gap with spin–orbit coupling is HSE06's, less the 0.08 eV that the coupling takes from the gap in r²SCAN on this structure."]}, "run_times": {"this_property": ["HSE06 single point with band energies (8 atoms, 75 k-points, bands at 3 k-points): 16 s on 16 vCPUs (AMD EPYC).", "r²SCAN single point, 2 runs (8 atoms): 6 s (4×4×4 k-mesh) and 10 s (200 k-points) on 4 vCPUs (AMD EPYC).", "r²SCAN single point with band energies, 2 runs (8 atoms, 4×4×4 k-mesh): 7 s (bands at 3 k-points) and 15 s (bands at 62 k-points) on 4 vCPUs (AMD EPYC).", "r²SCAN+SOC single point with band energies (8 atoms, 4×4×4 k-mesh, with a search for the band edges over many further k-points): 23 s on 16 vCPUs (AMD EPYC).", "Together these used 13 vCPU-minutes.", "Of these, the runs added for a study of the band edges with spin–orbit coupling (methods run: r²SCAN, r²SCAN+SOC) used 8.7 vCPU-minutes.", "A calculation may also rest on runs that weren't added for it."]}}